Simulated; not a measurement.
{"formula": "La2CuGa7", "space_group": "P4mm", "property": "electric field gradients and quadrupole couplings", "method": {"name": "r²SCAN", "program": "dft", "known_error": "In our tests on 74 crystals, 83 quadrupole couplings of various elements lay typically 10% from the measured ones, and within 25% four times in five, though small ones can be far off."}, "caution": "Some of these results are doubtful; see the notes after them.", "values": {"sites": null}, "structure": {"cell": {"a": 4.359, "c": 10.37}, "sites": [["La", "1a", 0, 0, 0], ["La", "1b", 0.5, 0.5, 0.4919], ["Cu", "1a", 0, 0, 0.3653], ["Ga", "1a", 0, 0, 0.5972], ["Ga", "1b", 0.5, 0.5, 0.113], ["Ga", "1b", 0.5, 0.5, 0.8746], ["Ga", "2c", 0.5, 0, 0.2525], ["Ga", "2c", 0.5, 0, 0.7409]], "relaxed_in": "r²SCAN", "starting_structure": "a guess, made by putting other elements into another crystal's structure, and relaxing or resizing it with learned potentials"}, "ground_state": {"method": "r²SCAN", "program": "dft", "energy_above_hull_meV_per_atom": 0, "magnetic_order": "none"}, "notes_on_the_results": {"notes": ["The gradients are for atoms at rest. Vzz is the tensor's principal value of largest size, in 10²¹ V/m², and η its asymmetry. C_Q is the size of eQVzz/h, for ⁶³Cu, which has spin 3/2 and Q = −220 mb (Stone, IAEA, INDC(NDS)-0833, 2021). A site's number counts its element's sites in the structure's order. None is given as a value, since a gradient at Cu didn't settle.", "The gradient at Cu didn't settle, since its Vzz of about −0.06 changes by 0.08 on a coarser mesh of k-points.", "Vzz at other sites: La1 +3.40, La2 +6.39, Ga1 −2.40, Ga2 +0.62, Ga3 +0.09, Ga4 +6.34 (with η = 0.84, so of unsure sign), Ga5 −6.59. Vzz at Ga3 is unsure, since it changes much with the k-points.", "At another element's site that isn't called unsure, a coarser mesh of k-points may change the gradient by up to a quarter, or by 0.04 × 10²¹ V/m² where it is small."]}, "run_times": {"this_property": ["r²SCAN single point with electric field gradients, 2 runs (10 atoms): 20 s (968 k-points) and 24 s (1,960 k-points) on 16 vCPUs (AMD EPYC)."]}}